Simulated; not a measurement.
{"formula": "HgAl2Cl8", "space_group": "C2/c", "property": "orbital make-up of the electronic states", "method": {"name": "r²SCAN+rVV10, with Löwdin's projections of the states", "program": "our DFT code", "known_error": "In our tests on 61 crystals, our DFT code and VASP agreed within 0.05 eV on a centre and 1 point on a share nine times in ten, but another choice of orbitals often changes a share by 10 to 60% of itself, and typically moves a centre by 0.1 eV, or by 0.3 for an early metal's d and 0.7 for a metal's p."}, "notes": ["Our DFT code projects the states on free atoms' orbitals, made orthogonal by Löwdin's method, and our own script averages over energy, so counts and shares are approximate.", "A shell's centre is the mean energy of the middle 80% of its filled states, over all its element's atoms, and its marks are the means around their 10% and 90% points. Its count includes its share of the bonds, so a formally empty shell has one too.", "Energies are from the valence-band top, and states are counted down to −17 eV. A shell may have gaps between its marks, so its centre is a mean and needn't be a level. Weight in a distant band can pull a mark far out, and the centre too.", "The shares of the highest filled and the lowest empty state are means over any states that are degenerate with them. Those within 0.3 eV can differ, since a flatter band nearby can outweigh that state.", "These states are calculated without spin–orbit coupling, which would split Hg 5d.", "The remaining notes are on the crystal's structure and ground state.", "The gap of a halide in r²SCAN+rVV10 is typically 25 to 35% too narrow, by our tests."], "caution": "Some of these results are doubtful; see the notes after them.", "structure": {"cell": {"a": 17.164, "b": 7.723, "c": 11.791, "beta": 132.18}, "sites": [["Hg", "4e", 0, 0.0319, 0.25], ["Al", "8f", 0.0913, 0.2644, 0.0341], ["Cl", "8f", 0.07, 0.234, 0.6779], ["Cl", "8f", 0.0996, 0.2706, 0.2268], ["Cl", "8f", 0.1632, 0.4896, 0.0425], ["Cl", "8f", 0.166, 0.0297, 0.0423]], "relaxed_in": "r²SCAN+rVV10", "starting_structure": "a calculated one from the Alexandria database"}, "values": {"filled_shells": {"Hg 5d": {"electrons_per_atom": 10.0, "centre_eV": -5.23, "lower_mark_eV": -5.6, "upper_mark_eV": -3.2}, "Al 3p": {"electrons_per_atom": 1.5, "centre_eV": null, "lower_mark_eV": null, "upper_mark_eV": -1.8}, "Cl 3p": {"electrons_per_atom": 5.5, "centre_eV": -1.64, "lower_mark_eV": -3.9, "upper_mark_eV": -0.3}}, "shares_within_0.3_eV_of_the_valence_band_top_percent": {"Cl 3p": 95, "Hg 5d": 4, "Al 3p": 1, "the rest": 1}, "shares_within_0.3_eV_of_the_conduction_band_bottom_percent": {"Cl 3p": 32, "Al 3p": 2, "the rest": 66}, "shares_of_the_highest_filled_state_percent": {"Cl 3p": 95, "Hg 5d": 5}, "shares_of_the_lowest_empty_state_percent": {"Cl 3p": 29, "Al 3p": 2, "the rest": 69}}, "ground_state": {"method": "r²SCAN+rVV10", "program": "our DFT code", "energy_above_hull_meV_per_atom": 31, "magnetic_order": "none"}, "notes_on_the_results": {"notes": ["Part of Al 3p lies far down, among the s bands, which pull its lower mark down to −14.3 eV, and can pull its centre too, which comes out at −7.50 eV, so neither is given as a value.", "The rest of the states lies in shells that aren't named, such as most elements' outer s, or in no orbital, as between the atoms. At the conduction-band bottom it is so large that the named shells are a poor description. Most metals' empty p shells aren't projected on, so their neighbours' counts and shares take in part of that weight.", "The remaining notes are on the crystal's structure and ground state.", "The crystal's relaxation moved far from the starting structure."]}, "run_times": {"this_property": ["Our DFT code, r²SCAN+rVV10 single point with density of states (22 atoms, 4×4×4 k-mesh, 9×9×9 k-mesh for the density of states): 46 s on 16 vCPUs (AMD EPYC)."]}}